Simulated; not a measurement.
{"formula": "Rb2CaSn2Se4", "space_group": "C2/m", "property": "effective masses", "method": {"name": "r²SCAN+rVV10 without spin–orbit coupling or phonons, as the bare bands' conductivity masses, averaged over each edge's carriers at 300 K", "program": "The DFT code and BoltzTraP2 26.3.1", "known_error": "In our tests against HSE06 with spin–orbit coupling, r²SCAN's mean masses were 8% off for the electrons of 12 semiconductors and 13% off for the holes of nine, which were mostly too light."}, "notes": ["A carrier's mass is the harmonic mean over directions.", "The distance to the next band is the least at one k-point, among the states within 0.1 eV of the edge.", "Spin–orbit coupling on its heavy atoms can change the masses markedly.", "Coordinates of k are in the reciprocal axes of the conventional cell."], "caution": "The crystal's structure or ground state is in some doubt; see the notes after the results.", "structure": {"cell": {"a": 17.512, "b": 4.166, "c": 8.73, "beta": 118.1}, "sites": [["Rb", "4i", 0.1149, 0, 0.545], ["Ca", "2a", 0, 0, 0], ["Sn", "4i", 0.3036, 0, 0.9471], ["Se", "4i", 0.1858, 0, 0.2506], ["Se", "4i", 0.462, 0, 0.2039]], "relaxed_in": "r²SCAN+rVV10", "starting_structure": "a calculated one from the Alexandria database"}, "values": {"electron_mass_mₑ": 0.35, "electron_masses_by_direction_mₑ": {"along b": 0.16, "at 8° from the normal to the ab plane": 0.55, "at 8° from a": 1.8}, "electron_density_of_states_mass_mₑ": 0.7, "effective_density_of_conduction_states_at_300_K_per_cm3": 1.5e+19, "conduction_bottom_at": "near k = (0.19, 0, −0.04)", "distance_to_the_next_conduction_band_eV": 0.63, "hole_mass_mₑ": 0.62, "hole_masses_by_direction_mₑ": {"along b": 0.28, "at 6° from a": 0.85, "at 6° from the normal to the ab plane": 9.1}, "hole_density_of_states_mass_mₑ": 2.3, "effective_density_of_valence_states_at_300_K_per_cm3": 8.5e+19, "valence_top_at": "near k = (0.03, 0.08, 0.03)", "distance_to_the_next_valence_band_eV": 1.18}, "ground_state": {"method": "r²SCAN+rVV10", "program": "dft", "energy_above_hull_meV_per_atom": 17, "magnetic_order": "none"}, "notes_on_the_results": {"notes": ["The remaining notes are on the crystal's structure and ground state.", "At its size, the gap in r²SCAN+rVV10 is typically 20 to 40% too narrow, by our tests, and can be under half the real one."]}, "run_times": {"this_property": ["r²SCAN+rVV10 single point with band energies, 6 runs (9 atoms, 40 k-points): from 8 s (bands at 58 k-points) to 14 s (bands at 248 k-points) on 16 vCPUs, summing to 65 s.", "r²SCAN+rVV10 single point with band energies (9 atoms, 40 k-points, bands at 2 k-points): 10 s on 4 vCPUs (Intel Xeon).", "BoltzTraP2, band interpolation and Boltzmann transport (9 atoms, 3 bands, 570 irreducible k-points): 31 s on 4 vCPUs (AMD EPYC).", "Together these used 20 vCPU-minutes."]}}